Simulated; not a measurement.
{"material": "amorphous SiO₂/largely crystalline HfO₂ with an oxide layer of 50% Po and 50% Zr", "family": "dipole layers between amorphous silica and largely crystalline hafnia", "design": {"dopant": "Zr", "codopant": "Po", "share": 50}, "added_cations_1e14_per_cm2": {"Po": 3.63, "Zr": 3.63}, "method": "Learned potentials made this structure. NEP89 quenched the two films, and PET-MAD relaxed them, and then, with every mass set to 25 u, melted the middle of the stack at 5000 K, held it at 3200 K for 4.5 ps, cooled it to 1400 K in 9 ps and then to 100 K, and relaxed it. r²SCAN at 500 eV (PAW, Γ point, dipole correction) then relaxed it for up to 12 steps, towards 0.12 eV/Å. Atoms tagged 0 stayed where the potentials put them, and those tagged 2 moved as one body. The undoped stacks' and crystalline oxides' values were calculated beforehand in the DFT code, with the same PAW files. A threshold shift is the vacuum step of a blank, which is the same stack with a layer of HfO₂, less this stack's.", "check_against_measurements": "This method missed its check: for six elements, differences between mean shifts were 0.32 V off, where 0.25 was allowed and predicting no change gives 0.44. That supports a large change's direction, and not its size. The other quantities are unchecked. No measured shift was compared for Po. No measured shift was compared for Zr.", "limits": "There is no silicon channel, gate metal or fixed charge, and the layer was put at the interface by hand. The potentials have no explicit long-range electrostatics. PET-MAD's energies favour large dipoles more than r²SCAN's do, so it probably exaggerates differences between layers. The slab's free faces can set its gap. The melt's height is fixed by an assumed volume for each oxide, which the added thickness mostly repeats.", "note": "This is one small glass. Its step scatters from glass to glass by 0.6 to 1.2 V, depending on the layer, so only the mean of many is a prediction. A state's shares are as the DFT code divides it among the atoms, and another division would give other shares.", "zero_of_the_shifts": "The blank only adds HfO₂ to HfO₂, which should shift nothing, yet its vacuum step lies 0.26 ± 0.05 V from that of the stack with no layer, for an unknown cause. So the zero of these shifts is unsure by about that much, and those from the blank were mostly more negative than the measured ones.", "threshold_shift_of_all_cells_V": {"mean": -0.656, "standard_error": 0.065, "cells": 125, "mean_from_the_stack_with_no_layer": -0.385}, "r2SCAN": {"vacuum_step_hafnia_less_silica_eV": -0.299, "slab_gap_eV": 3.379, "highest_filled_state_shares": {"O": 0.95, "Si": 0.0, "Hf": 0.04, "Zr": 0.0, "Po": 0.0}, "lowest_empty_state_shares": {"O": 0.45, "Si": 0.01, "Hf": 0.04, "Zr": 0.07, "Po": 0.43}, "threshold_shift_V": -1.096, "largest_force_left_eV_per_angstrom": 0.339, "dopants": {"Po": {"effective_coordination_number": 3.73, "oxygen_bond_angstrom": 2.081, "share_of_its_oxygens_on_Si": 0.08, "share_of_its_oxygens_on_Hf": 0.67}, "Zr": {"effective_coordination_number": 5.13, "oxygen_bond_angstrom": 2.073, "share_of_its_oxygens_on_Si": 0.09, "share_of_its_oxygens_on_Hf": 0.82}}, "Si_O_Si_bridges": 45, "oxygens_on_one_Si": 7, "O_O_bonds": 0}, "structure_from_the_learned_potentials": {"cell_angstrom": [10.5, 10.5, 29.0], "elements": "O O Si O Si O O O O O Si Si O O O O O O O Si O O Si O O O O O Si O O O O Si O Si O Si O O Si O O O Si O O O Si O Si Si Si Si Si O O O O O O O O O Si Si Si Si O Si O Si O O O Hf O O O O O O O Hf Hf O O O O O Hf Hf O O O O O O Hf Hf O O Hf O Hf O O Hf Hf O Hf Hf O O Hf O Hf O O Hf O O O O O O Hf O Hf O O Hf O O O Hf O Hf Hf O O Hf Hf O O Zr O Po O Zr Zr O Po O O O O O O O O O Zr O O O Po Po", "tags": "111011001000011111000100110010101011101010011011010000000011000001111111212212121112222111212211112111111221122112221222212122221122111211222112111111111111111111111111", "positions_angstrom": [[10.219, 2.555, 11.768], [0.055, 4.073, 9.472], [2.268, 0.475, 9.265], [2.556, 7.418, 8.488], [0.474, 2.677, 10.304], [10.378, 3.908, 17.135], [2.048, 0.667, 7.661], [3.734, 3.728, 5.727], [1.49, 9.592, 9.629], [0.396, 8.59, 7.443], [4.088, 7.032, 8.138], [5.14, 9.681, 6.608], [4.251, 5.845, 7.05], [5.27, 3.362, 16.672], [2.936, 9.815, 12.432], [7.971, 3.924, 12.26], [0.082, 7.433, 9.651], [1.178, 6.147, 11.53], [7.866, 5.01, 7.338], [4.957, 4.532, 6.412], [5.914, 10.472, 7.81], [8.263, 10.438, 9.016], [1.022, 4.642, 8.301], [4.654, 8.32, 7.348], [7.898, 1.755, 10.83], [6.381, 8.882, 9.936], [7.579, 8.41, 7.639], [7.849, 2.363, 8.078], [8.629, 2.454, 12.105], [9.134, 9.117, 5.566], [1.187, 9.391, 14.656], [1.551, 3.405, 7.389], [7.334, 4.32, 9.697], [1.189, 8.236, 8.791], [4.954, 7.867, 11.806], [10.322, 6.924, 11.154], [6.353, 5.782, 11.548], [7.139, 3.821, 8.158], [5.301, 7.878, 16.814], [9.204, 5.132, 5.195], [2.26, 5.161, 10.871], [6.347, 9.361, 5.533], [3.873, 10.435, 5.935], [2.286, 5.104, 9.249], [6.148, 8.974, 11.533], [7.524, 7.031, 5.452], [3.707, 5.552, 11.474], [1.807, 1.788, 10.062], [2.306, 0.413, 6.077], [3.731, 0.319, 10.009], [7.704, 5.474, 5.79], [7.001, 9.549, 8.633], [0.225, 5.644, 5.583], [2.143, 3.384, 5.847], [7.676, 8.526, 6.014], [5.615, 3.677, 7.629], [6.231, 4.824, 5.383], [2.024, 1.841, 5.344], [4.929, 6.605, 9.436], [10.048, 1.67, 9.373], [0.423, 7.21, 5.127], [0.58, 5.734, 7.177], [1.295, 9.807, 5.412], [1.266, 4.502, 5.018], [0.193, 8.676, 5.852], [4.976, 6.447, 11.039], [7.695, 5.03, 11.093], [8.481, 1.484, 9.309], [8.963, 6.038, 11.135], [8.493, 1.669, 15.18], [5.501, 10.41, 11.892], [3.952, 0.358, 11.635], [9.159, 6.924, 22.147], [0.307, 0.155, 20.25], [7.41, 9.677, 23.92], [5.662, 8.388, 23.541], [10.382, 9.771, 17.75], [2.164, 4.404, 21.957], [2.713, 8.386, 18.876], [3.913, 1.994, 23.979], [7.339, 5.772, 20.394], [6.202, 6.072, 14.732], [3.889, 5.707, 20.256], [9.166, 3.145, 23.545], [0.411, 0.56, 22.446], [5.667, 4.396, 21.96], [0.415, 1.994, 23.974], [6.187, 8.73, 14.558], [0.476, 5.645, 20.319], [7.397, 0.344, 20.296], [9.16, 8.389, 23.539], [7.02, 7.438, 17.987], [3.907, 9.678, 23.915], [7.411, 7.236, 23.967], [3.903, 0.305, 20.318], [2.231, 5.485, 18.278], [1.156, 2.783, 19.247], [5.515, 8.082, 19.355], [7.411, 5.805, 22.441], [2.968, 0.18, 14.238], [3.859, 9.35, 15.458], [3.972, 3.28, 19.261], [5.696, 10.013, 19.647], [8.481, 5.621, 18.083], [9.164, 6.283, 19.825], [3.908, 7.238, 23.967], [3.911, 4.434, 23.913], [2.128, 4.317, 19.858], [0.605, 1.96, 17.449], [0.407, 9.68, 23.911], [3.91, 5.807, 22.441], [10.198, 8.625, 16.185], [6.986, 3.253, 18.993], [7.415, 1.992, 23.982], [3.912, 0.56, 22.453], [0.413, 4.435, 23.908], [3.861, 6.818, 18.393], [5.665, 9.647, 21.962], [2.162, 6.927, 22.143], [5.666, 3.142, 23.547], [2.164, 1.674, 22.159], [4.402, 1.28, 15.363], [5.661, 6.921, 22.15], [9.913, 1.28, 15.787], [2.159, 9.65, 21.957], [9.164, 4.399, 21.957], [2.164, 3.146, 23.543], [5.664, 1.671, 22.166], [9.082, 10.322, 19.26], [9.188, 1.741, 18.345], [9.162, 1.675, 22.161], [7.413, 0.557, 22.454], [7.067, 9.6, 17.926], [3.911, 3.975, 14.16], [8.694, 8.113, 19.266], [2.16, 8.39, 23.536], [2.266, 0.765, 17.877], [3.831, 2.204, 17.583], [0.41, 5.809, 22.435], [7.416, 4.433, 23.915], [9.155, 9.65, 21.96], [8.402, 3.582, 17.654], [1.418, 5.112, 16.374], [0.412, 7.239, 23.963], [3.743, 1.63, 12.644], [5.765, 10.054, 16.286], [7.168, 0.786, 15.522], [10.474, 9.939, 13.093], [7.51, 8.595, 12.266], [2.167, 10.095, 19.564], [2.184, 3.251, 13.431], [1.263, 4.621, 14.449], [4.447, 7.263, 14.935], [4.97, 0.506, 17.934], [2.261, 3.057, 16.627], [1.482, 1.496, 14.044], [5.701, 5.786, 18.24], [0.495, 6.891, 16.339], [8.267, 7.803, 16.279], [1.841, 3.711, 11.439], [10.224, 8.06, 12.296], [3.344, 6.25, 16.363], [5.705, 4.475, 19.774], [8.542, 1.655, 13.505], [8.011, 3.163, 15.72], [9.128, 9.302, 14.457], [7.722, 7.473, 14.143], [5.549, 2.98, 14.754]]}, "structure_after_r2SCAN": {"cell_angstrom": [10.5, 10.5, 29.0], "elements": "O O Si O Si O O O O O Si Si O O O O O O O Si O O Si O O O O O Si O O O O Si O Si O Si O O Si O O O Si O O O Si O Si Si Si Si Si O O O O O O O O O Si Si Si Si O Si O Si O O O Hf O O O O O O O Hf Hf O O O O O Hf Hf O O O O O O Hf Hf O O Hf O Hf O O Hf Hf O Hf Hf O O Hf O Hf O O Hf O O O O O O Hf O Hf O O Hf O O O Hf O Hf Hf O O Hf Hf O O Zr O Po O Zr Zr O Po O O O O O O O O O Zr O O O Po Po", "tags": "111011001000011111000100110010101011101010011011010000000011000001111111212212121112222111212211112111111221122112221222212122221122111211222112111111111111111111111111", "positions_angstrom": [[10.072, 2.508, 11.787], [-0.01, 4.065, 9.417], [2.207, 0.471, 9.274], [2.556, 7.418, 8.488], [0.426, 2.707, 10.311], [9.685, 3.367, 17.021], [2.048, 0.667, 7.661], [3.734, 3.728, 5.727], [1.413, 9.599, 9.619], [0.396, 8.59, 7.443], [4.088, 7.032, 8.138], [5.14, 9.681, 6.608], [4.251, 5.845, 7.05], [4.487, 2.912, 16.533], [2.843, 9.515, 12.358], [7.899, 3.933, 12.23], [0.12, 7.347, 9.615], [1.145, 6.158, 11.601], [7.866, 5.01, 7.338], [4.957, 4.532, 6.412], [5.914, 10.472, 7.81], [8.287, 10.419, 8.98], [1.022, 4.642, 8.301], [4.654, 8.32, 7.348], [7.783, 1.752, 10.752], [6.373, 8.946, 9.962], [7.579, 8.41, 7.639], [7.849, 2.363, 8.078], [8.439, 2.428, 12.067], [9.134, 9.117, 5.566], [0.53, 9.068, 14.68], [1.551, 3.405, 7.389], [7.291, 4.335, 9.686], [1.189, 8.236, 8.791], [4.942, 7.855, 11.768], [10.296, 6.929, 11.135], [6.324, 5.797, 11.552], [7.139, 3.821, 8.158], [4.685, 7.404, 16.667], [9.204, 5.132, 5.195], [2.192, 5.138, 10.927], [6.347, 9.361, 5.533], [3.873, 10.435, 5.935], [2.243, 5.098, 9.301], [6.111, 9.017, 11.567], [7.524, 7.031, 5.452], [3.673, 5.506, 11.481], [1.754, 1.802, 10.042], [2.306, 0.413, 6.077], [3.638, 0.261, 10.056], [7.704, 5.474, 5.79], [7.001, 9.549, 8.633], [0.225, 5.644, 5.583], [2.143, 3.384, 5.847], [7.676, 8.526, 6.014], [5.615, 3.677, 7.629], [6.231, 4.824, 5.383], [2.024, 1.841, 5.344], [4.92, 6.581, 9.43], [10.014, 1.669, 9.405], [0.423, 7.21, 5.127], [0.58, 5.734, 7.177], [1.295, 9.807, 5.412], [1.266, 4.502, 5.018], [0.193, 8.676, 5.852], [4.93, 6.431, 11.03], [7.665, 5.046, 11.069], [8.46, 1.465, 9.283], [8.935, 6.035, 11.103], [7.79, 1.339, 15.022], [5.364, 10.407, 11.952], [3.779, 0.194, 11.694], [8.42, 6.458, 21.982], [-0.417, -0.302, 20.118], [6.671, 9.21, 23.755], [4.924, 7.921, 23.375], [9.758, 9.368, 17.66], [1.425, 3.938, 21.792], [1.951, 7.867, 18.665], [3.175, 1.528, 23.814], [6.576, 5.363, 20.216], [5.6, 5.596, 14.656], [3.162, 5.23, 20.089], [8.427, 2.679, 23.38], [-0.328, 0.094, 22.281], [4.929, 3.929, 21.795], [-0.324, 1.528, 23.809], [5.628, 8.28, 14.433], [-0.223, 5.145, 20.145], [6.661, -0.136, 20.128], [8.422, 7.922, 23.374], [6.319, 6.884, 17.898], [3.168, 9.212, 23.75], [6.672, 6.77, 23.802], [3.172, -0.208, 20.14], [1.574, 4.911, 18.102], [0.462, 2.265, 19.094], [4.791, 7.6, 19.196], [6.672, 5.339, 22.275], [2.344, -0.331, 14.131], [3.272, 8.851, 15.313], [3.262, 2.766, 19.133], [4.963, 9.524, 19.502], [7.804, 5.084, 18.006], [8.462, 5.791, 19.725], [3.17, 6.772, 23.801], [3.173, 3.967, 23.747], [1.417, 3.804, 19.722], [-0.1, 1.383, 17.338], [-0.332, 9.213, 23.746], [3.171, 5.341, 22.275], [9.676, 8.095, 16.176], [6.268, 2.755, 18.905], [6.677, 1.526, 23.816], [3.173, 0.094, 22.287], [-0.326, 3.968, 23.743], [3.134, 6.321, 18.232], [4.926, 9.18, 21.797], [1.423, 6.46, 21.977], [4.927, 2.676, 23.382], [1.426, 1.208, 21.993], [3.688, 0.82, 15.264], [4.922, 6.454, 21.985], [9.221, 0.828, 15.541], [1.42, 9.184, 21.792], [8.425, 3.933, 21.792], [1.426, 2.68, 23.378], [4.926, 1.205, 22.0], [8.36, 9.798, 19.162], [8.474, 1.213, 18.19], [8.423, 1.208, 21.996], [6.674, 0.091, 22.288], [6.414, 9.081, 17.752], [3.123, 3.682, 14.148], [8.054, 7.624, 19.116], [1.422, 7.924, 23.371], [1.592, 0.246, 17.777], [3.125, 1.682, 17.458], [-0.328, 5.343, 22.27], [6.677, 3.966, 23.75], [8.417, 9.183, 21.795], [7.706, 3.062, 17.591], [0.716, 4.512, 16.256], [-0.327, 6.772, 23.797], [3.351, 1.424, 12.688], [5.165, 9.583, 16.131], [6.502, 0.366, 15.22], [9.591, 9.722, 13.262], [7.448, 8.72, 12.375], [1.417, 9.554, 19.452], [1.459, 2.84, 13.308], [0.409, 4.084, 14.31], [3.818, 6.76, 14.828], [4.339, 0.041, 17.77], [1.533, 2.464, 16.422], [0.855, 0.972, 13.69], [4.973, 5.281, 18.069], [-0.139, 6.322, 16.275], [7.654, 7.142, 16.214], [1.621, 3.692, 11.401], [10.179, 8.143, 12.168], [2.65, 5.824, 16.197], [4.969, 3.991, 19.631], [8.039, 1.567, 13.371], [7.266, 2.744, 15.672], [8.53, 8.705, 14.617], [7.113, 6.996, 14.19], [4.706, 2.563, 14.605]]}, "run_times": ["melt and quench of 2 cells with the learned potential PET-MAD, 64 runs (168 atoms): 2,238 to 5,325 s each on 4 vCPUs (AMD EPYC, Intel Xeon).", "r²SCAN relaxation, 127 runs (168 atoms): 553 to 5,381 s each on 16 vCPUs (AMD EPYC, Intel Xeon).", "HSE06 single point, 4 runs (168 atoms): 785 to 1,457 s each on 16 vCPUs (AMD EPYC, Intel Xeon)."]}